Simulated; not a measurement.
{"formula": "MgCu2Si", "space_group": "Cmcm", "property": "optical response and colour of a metal", "method": {"name": "r²SCAN", "program": "dft", "known_error": "In our tests on 21 metals, its reflectance near 633 nm missed the measured one by 4 percentage points in the median, but by 19 to 28 in copper, TiN and AuAl₂, and in an earlier test by 38 in VN."}, "notes": ["The spectrum is that of independent particles, without local fields or spin–orbit coupling. The free electrons' damping isn't calculated, but taken as 0.1 eV. The transitions between bands are smeared by 0.1 eV, and their lifetimes, which would smooth peaks and dips, are left out.", "A reflectance is a flat surface's at normal incidence, and the colour is that of its mirror reflection in daylight. They and ε are means over polarisations. The film is free-standing and has that mean ε, and the sunlight is AM1.5G. The sphere is far smaller than the wavelength, and a value for a range is a mean over photon energy. The dip is the lowest clear local minimum from 390 to 750 nm, and its place is only rough.", "r²SCAN puts the filled d bands of Cu too high, so any transitions from them begin too low, in a true metal by some tenths of an eV.", "The lowest plasmon is taken as the first energy at which ε₁ rises through zero with an ε₂ under 2, or under 5 if that zero is sharp. The strongest peak of energy loss can lie far higher. Over 8 eV ε₁ often grazes zero, so the plasmon can be many eV wide, and another zero could have counted. Its energy hasn't been tested against measurement."], "values": {"unscreened_plasma_energy_of_free_electrons_eV": 5.84, "least_unscreened_plasma_energy_over_polarisations_eV": 5.35, "polarisation_of_plasmon_and_onset": "along a", "lowest_plasmon_eV": 16.15, "interband_onset_eV": null, "reflectance_percent": {"450 nm": 45, "550 nm": 62, "633 nm": 58, "650 nm": 59}, "permittivity_at_633_nm": {"ε1": -4.0, "ε2": 20}, "dip_in_reflectance": {"wavelength_nm": 430, "reflectance_percent": 43}, "interband_ε2": {"0.5 eV": 43, "0.75 eV": 25, "1 eV": 21, "1.25 eV": 22, "1.5 eV": 22, "2 eV": 20, "3 eV": 11, "5 eV": 6.2}, "plasmonic_quality_−ε1/ε2_at_633_nm": 0.2, "colour_CIELAB": {"L*": 82, "a*": -6, "b*": 13, "C*": 14}, "sunlight_absorbed_by_an_opaque_piece_percent": 36, "daylight_through_a_10_nm_film_percent": 25, "width_of_hyperbolic_range_eV": 0.0, "absorption_of_a_small_sphere_in_water_um2_per_um3": {"400 to 700 nm": 20, "700 to 1350 nm": 5.4}, "mean_interband_ε2_from_800_to_2500_nm": 24}, "structure": {"cell": {"a": 3.842, "b": 9.054, "c": 6.613}, "sites": [["Mg", "4c", 0, 0.0619, 0.25], ["Cu", "8f", 0, 0.3539, 0.0608], ["Si", "4c", 0, 0.7717, 0.25]], "relaxed_in": "r²SCAN", "starting_structure": "a calculated one from the Alexandria database"}, "ground_state": {"method": "r²SCAN", "program": "dft", "energy_above_hull_meV_per_atom": 110, "magnetic_order": "none"}, "notes_on_the_results": {"notes": ["The free electrons' plasma energy is 5.84 eV (6.4 along a, 5.7 along b and 5.4 along c). The plasmon is given for light polarised along a, where the crystal conducts best. That polarisation's ε₁ first rises through zero at 2.66 eV, but with an ε₂ of 8.6 that is too damped to count as a plasmon. The lowest zero that is sharp, or has little loss, is the plasmon at 16.15 eV.", "Up to 8 eV, the mean ε₂ of the transitions between bands has a local peak of 16 at 3.6 eV. For light polarised along a, the ε₂ of the transitions between bands is already over 1 at 0.3 eV, the lowest energy that is looked at, so no onset is given. A clear window, in which it stays under 1 just above the plasmon, is looked for only where the plasmon lies under 5 eV.", "At 633 nm, depending on the polarisation, it reflects 58% along a, 57% along b and 61% along c, a contrast of 4 points.", "Between 0.5 and 5 eV, a small sphere of it in water absorbs with its most prominent peak at 2.72 eV, where its cross-section for each volume is 28 μm² per μm³ and ε is −4.2 + 10i for the polarisation that absorbs most. By 5 eV that cross-section has risen further, to 80. The sphere's plasmon needs ε₁ near −3.5 and a small ε₂.", "From 2.67 eV to 3.52 eV, ε₁ is negative for one polarisation and positive for another, and that is the widest of several such stretches. But to count as hyperbolic it has to be larger in size than ε₂ in both, and no such range is 0.05 eV wide. Within that stretch it comes nearest at 2.86 eV, where ε is 3.2 + 8.6i along a, −3.4 + 9.4i along b and −0.06 + 11i along c."]}, "run_times": {"this_property": ["r²SCAN single point with independent-particle optics (8 atoms, 540 k-points, 270-point k-mesh for the optics, 90 bands, k·p interpolation between the k-points): 49 s on 4 vCPUs (AMD EPYC)."]}}